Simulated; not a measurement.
{"formula": "Au3SnP7", "space_group": "P2_1/m", "property": "point defect", "of": {"defect": "Au vacancy", "site": ["Au", "2e", 0.0715, 0.25, 0.3157]}, "method": {"name": "r²SCAN supercell at one k-point, searched from several starting structures in PBEsol, corrected for its size, and set against HSE06's band edges", "program": "VASP 6.6.1, with our DFT code for the band edges and the permittivity, and pydefect 0.10.1 for the correction"}, "caution": "Some of these results are doubtful; see the notes after them.", "values": {"host_band_gap_eV": 0.47, "stable_charges": [0, -1], "transition_levels": [{"charges": "0/-1", "above_valence_band_eV": 0.02, "below_conduction_band_eV": 0.46, "kind": "shallow acceptor"}], "formation_energy_with_fermi_level_at_valence_band_top_eV": {"0": 0.62, "-1": 0.63}, "formation_energy_with_fermi_level_in_mid_gap_eV": 0.4, "growth_for_these_energies": {"favours_the_defect": "most", "chemical_potentials_from_elements_at_0_K_eV": {"Au": -0.48}, "in_equilibrium_with": ["elemental P", "solid SnP from our own calculations"]}, "opposite_growth": {"chemical_potentials_from_elements_at_0_K_eV": {"Au": -0.25}, "in_equilibrium_with": ["solid Au₂P₃ from the Materials Project", "solid Au₂Sn₃ from our own calculations"], "adds_to_formation_energy_eV": 0.23}}, "structure": {"cell": {"a": 6.331, "b": 11.06, "c": 6.449, "beta": 108.72}, "sites": [["Au", "2e", 0.0715, 0.25, 0.3157], ["Au", "4f", 0.3146, 0.6, 0.6881], ["Sn", "2e", 0.69, 0.25, 0.9585], ["P", "2e", 0.2635, 0.25, 0.7146], ["P", "4f", 0.1653, 0.0788, 0.8337], ["P", "4f", 0.2004, 0.5882, 0.2908], ["P", "4f", 0.2812, 0.0917, 0.195]], "relaxed_in": "r²SCAN", "starting_structure": "a calculated one from the Materials Project"}, "ground_state": {"method": "r²SCAN", "program": "our DFT code", "energy_above_hull_meV_per_atom": 0, "magnetic_order": "none"}, "notes_on_the_results": {"notes": ["Charges from +3 to −1 were calculated, in a supercell of 66 atoms whose images lie 10.4 Å apart. There, at one mean-value k-point, away from Γ, VASP relaxed nine defect structures with PBEsol, and then, with r²SCAN, the best at each charge that the defect held. A relaxation stops, often at its first step in the second functional, once it is predicted to gain under 4 meV more in the first or 8 meV in the second, and that gain is counted. One that runs out of steps may have up to 50 meV left. The size correction (after Kumagai and Oba) uses a static permittivity of 16.7 to 19.2 by axis, from our DFT code's perturbation theory with r²SCAN. That functional gives this crystal a direct gap of only 0.41 eV, so the permittivity is a rough one, from a coarse k-mesh that avoids the points of high symmetry. Of two sites it is on the one that is lowest at a charge of +1, by 0.05 eV in PBEsol. Its other charges were started only there, and on another site its levels may differ.", "Aligned by the mean electrostatic potential, HSE06's valence-band top lies 0.25 eV below r²SCAN's, and its conduction-band bottom 0.09 eV above r²SCAN's, whose gap is 0.13 eV with the supercell's settings. These values leave out spin–orbit coupling, which widens the ground state's gap by 0.02 eV. Unless it is said below, a deep level stays put while those edges move, so its depth changes by that edge's shift.", "The level (0/−1) is shallow: no deeper state of its hole was found by a search that began in PBEsol, and a hydrogen-like model with a calculated band mass of 0.38 free-electron masses binds it by roughly 0.017 eV.", "At a charge of −1, its 3 nearest P (at first 2.47 Å away) move about 0.1 Å inwards, its nearest Sn (at first 2.75 Å away) moves about 0.15 Å inwards, and its 2 nearest Au (at first 2.95 Å away) move about 0.2 Å outwards.", "The remaining notes are on the crystal's structure and ground state.", "In r²SCAN, a gap as narrow as this crystal's is often half the real one, or less."], "on_the_method": {"known_error": "This sort of defect wasn't checked systematically, but donors' levels deeper than 0.1 eV were 0.4 eV from measured ones on average, and anion vacancies' 0.6 eV; formation energies were 0.5 eV off for Schottky and Frenkel pairs, nearly all in halides, and a like calculation of neutral oxygen vacancies was 0.8 eV off."}}, "run_times": {"this_property": ["Our DFT code, r²SCAN single point (22 atoms, 24 k-points): 18 s on 4 vCPUs (AMD EPYC).", "Our DFT code, HSE06 single point with band energies, 3 runs (22 atoms, 40 k-points): from 3.0 min (bands at 4 k-points) to 4.3 min (bands at 10 k-points) on 32 vCPUs (AMD EPYC), summing to 12 min.", "Our DFT code, r²SCAN single point with band energies (22 atoms, 48 k-points, bands at 4 k-points): 10 s on 16 vCPUs (AMD EPYC).", "Our DFT code, r²SCAN DFPT permittivity and Born charges with their ground state (22 atoms, 18 k-points): 3.5 min on 16 vCPUs (AMD EPYC).", "Our DFT code, r²SCAN DFPT Γ-point phonons with their ground state (22 atoms, 18 k-points): 26 min on 16 vCPUs (AMD EPYC).", "pydefect, finite-size charge corrections, 8 runs: 2 s each on 4 vCPUs (AMD EPYC), summing to 16 s.", "Its runs, timed or not, include those on the perfect crystal, and any on an element, but not those behind its hull of competing phases."]}}